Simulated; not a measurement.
{"formula": "Pt3Zn3Ga", "space_group": "R-3m", "property": "electric field gradients and quadrupole couplings", "method": {"name": "r²SCAN", "program": "dft", "known_error": "These runs use's own PAW data, which differ from the ground state's."}, "notes": ["The gradients are for atoms at rest. Vzz is the tensor's principal value of largest size. A coupling is the size of eQVzz/h, for the isotope's tabulated quadrupole moment Q (Stone, IAEA, INDC(NDS)-0833, 2021).", "Spin–orbit coupling is left out, which can move the gradients at and beside Pt. In our tests it moved some heavy elements' by next to nothing, and Bi's in Bi₂Se₃ by over half.", "We haven't compared a gradient at Pt with measurement, so the known error doesn't cover it."], "caution": "Some of these results are doubtful; see the notes after them.", "structure": {"cell": {"a": 8.491, "c": 5.261}, "sites": [["Pt", "9d", 0.5, 0, 0.5], ["Zn", "9e", 0.5, 0, 0], ["Ga", "3a", 0, 0, 0]], "relaxed_in": "r²SCAN", "starting_structure": "a calculated one from the Alexandria database"}, "values": {"sites": {"Pt": {"Vzz_1e21_V_per_m2": 12.6, "asymmetry": 0.36, "Vzz_axis": "at 46° to its shortest bond (to Ga)"}, "Zn": {"Vzz_1e21_V_per_m2": 7.49, "asymmetry": 0.19, "isotope": "67Zn", "quadrupole_coupling_size_MHz": 22.1, "highest_NQR_line_MHz": 6.58}, "Ga": {"Vzz_1e21_V_per_m2": 8.38, "asymmetry": 0.0, "isotope": "69Ga", "quadrupole_coupling_size_MHz": 34.7, "highest_NQR_line_MHz": 17.3}}}, "ground_state": {"method": "r²SCAN", "program": "dft", "energy_above_hull_meV_per_atom": 80, "magnetic_order": "none"}, "notes_on_the_results": {"notes": ["By Löwdin's projections in the DFT code, Pt's d orbitals hold 9.28 electrons, and dxy + dx²−y² − (dxz + dyz)/2 − dz² is +0.01, with z along the axis of Vzz. These counts move charge from anions to cations, so they compare only between sites with like neighbours, and to about 0.03 electron. A positive imbalance makes Vzz more positive, but uneven p orbitals, which aren't counted, often outweigh it.", "The gradient at Pt is what is left of large parts that cancel.", "At Zn and Ga, a coarser mesh of k-points may change the gradient by up to a quarter, or by 0.04 × 10²¹ V/m² where it is small."]}, "run_times": {"this_property": ["r²SCAN single point with electric field gradients (7 atoms, 16×16×16 k-mesh): 69 s on 4 vCPUs (Intel Xeon).", "r²SCAN single point with electric field gradients on a coarser k-mesh as a check (7 atoms, 12×12×12 k-mesh): 39 s on 4 vCPUs (Intel Xeon).", "r²SCAN single point (7 atoms, 10×10×10 k-mesh): 26 s on 4 vCPUs (AMD EPYC).", "Together these used 8.9 vCPU-minutes."]}}